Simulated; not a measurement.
{"what": "The passage of one K atom through monolayer h-BN with a Stone–Wales defect.", "series": ["Metals through monolayer h-BN with a Stone–Wales defect (the metal changes)", "K through openings in monolayer h-BN (the opening changes)", "K through sheets with a Stone–Wales defect (the sheet changes)"], "method": "Plane-wave PAW DFT in our DFT code, with a smooth cutoff about 510 eV, Gaussian smearing of 0.01 eV, a dipole correction and a search for lower electronic states at each minimum and top. Structures, and every value that names no other method, are from r²SCAN+rVV10 on Γ alone, at its own lattice constant. The values of HSE06+rVV10, rev-vdW-DF2, RPBE are single points at those structures, and not their own minima or saddles. HSE06's rVV10 has our DFT code's own fitted damping. RPBE has no dispersion. The periodic cell is neutral, with one guest, and the sheet free-standing, with no substrate, metal film or field. Energies are static, with no zero-point or thermal terms, and with collinear spin and no spin–orbit coupling.", "search": "The learned potential PET-MAD-S 1.6 proposed the structures: it dropped the atom on up to ten spots of each face (or of one, where they're alike) and put it at 16 random places in the sheet, all within 2.5 Å of the defect's middle, and relaxed 14 ways through, of which 2 had their minima relaxed in DFT. The minima and tops given here were then relaxed in r²SCAN+rVV10, with every atom free and the cell fixed, the tops by a climbing elastic band. The atom was also dropped into the widest channel in r²SCAN+rVV10 itself. The path is the lowest over all those hops, which may be joined through copies by symmetry. Hops that looked far lower than the highest weren't climbed. No path was tried on which the atom stays behind in place of one of the sheet's, so a lower route may exist.", "lab_check": "The barriers are unchecked, as we found no measured one for a metal's passage through a known opening. Against related measurements, mostly on supported sheets or bulk crystals, r²SCAN+rVV10 missed two of our marks. Taking a top under the free atom's energy plus 0.3 eV as passable, it gave 4 of 5 reported outcomes (3 of them inferred with DFT's help), but not the only one that was blocked, Au at bilayer silica. For K on graphene it gave a binding 46% (0.46 eV) stronger, and a height just over 7% lower, than those on graphite, against marks of 25% and 7%. It met our marks on 6 bond lengths in graphene's holes (1.2% off on average; 4 are EXAFS fits of N-doped carbon powders) and on adatoms' sites and magnetism (5 of 6 right, but not Co's site).", "known_errors": "The search can miss a lower path or minimum. A second one, with other random starts and twice the effort, moved 5 of 58 random cases' barriers by over 0.1 eV: one down by 0.4 eV (53%), and four up by 8 to 14%. Another learned potential led DFT to a barrier over 0.1 eV lower in 2 of 27 (by 4 to 5%), and to such a deeper minimum in 1 of 28 (by 7% of its binding). Cells about twice as large moved 10 barriers by 0.05 eV on average (1.5% of their mean, but 45% of the smallest), and their binding energies by up to 7%, though the cases that depend most on the k-mesh weren't among them. In 4 cases VASP, on the same structures, differed by up to 0.02 eV in the barrier (at most 8%) and up to 0.13 eV in the binding energy (29% of that one).", "definitions": "A minimum counts if the guest has pulled none of the sheet's atoms from its place and lies within 3.3 Å of the defect's axis, or else only where no other was found. A landing is the lowest such one that an atom dropped from that side relaxed into, which can lie within the sheet, or at which the proposed paths stopped at over 0.5 Å from the middle on that side, if the way from there has the same top. A barrier is the path's top over that landing, so it leaves out the energy to get away again afterwards. The binding energy is the free atom's and the empty sheet's, less that of the deepest minimum that counts, which needn't lie on the path. A height is over the sheet's middle plane, as that lies about the atom. The solid metal is bcc K.", "empty_sheet": {"cell": "B36N36", "unstrained_lattice_constant_A": 2.499, "faces_are_alike": false, "widest_straight_channel_radius_to_the_nuclei_A": 1.52, "buckling_A": 1.64, "cell_moment_muB": {"r²SCAN+rVV10": 0.0, "HSE06+rVV10": 0.0, "rev-vdW-DF2": 0.0, "RPBE": 0.0}, "highest_filled_and_lowest_empty_level_from_the_upper_vacuum_eV": {"r²SCAN+rVV10": [-5.66, -1.74], "HSE06+rVV10": [-6.22, -1.52]}, "about": "This is the lowest form that was found from starts near the plain cut. One whose atoms have hopped to other sites could be lower.", "largest_move_as_the_opening_relaxed_A": 0.89}, "free_atom_moment_muB": {"r²SCAN+rVV10": 1.0, "HSE06+rVV10": 1.0, "rev-vdW-DF2": 1.0, "RPBE": 1.0}, "outcome": "In the atom's deepest minimum the rotated bond has turned back, so the defect is gone, which gains the sheet alone 7.2 eV in r²SCAN+rVV10. The lowest path that was found goes by way of that healed sheet, so its top is no barrier for passing through the defect, and neither that nor a binding energy is given.", "landing_from_above": {"height_A": 3.25, "nearest_neighbours_A": {"N": [3.54, 3.55, 3.56], "B": [3.56, 3.57, 3.57]}, "guest_hirshfeld_moment_muB": 0.76, "guest_bader_charge_e": 0.17, "sheet_bonds_opened": ["B–B from 1.69 to 2.51 Å", "N–N from 1.45 to 2.50 Å"], "sheet_bonds_made": ["B–N from 2.47 to 1.44 Å", "B–N from 2.64 to 1.44 Å"], "largest_move_of_a_sheet_atom_A": 1.05, "cell_moment_muB": {"r²SCAN+rVV10": 1.0, "HSE06+rVV10": 1.0, "rev-vdW-DF2": 1.0, "RPBE": 1.0}, "highest_filled_and_lowest_empty_level_from_the_upper_vacuum_eV": {"r²SCAN+rVV10": [-2.57, -1.73], "HSE06+rVV10": [-2.64, -1.82]}}, "landing_from_below": {"height_A": -3.26, "nearest_neighbours_A": {"N": [3.55, 3.55, 3.56], "B": [3.57, 3.58, 3.58]}, "guest_hirshfeld_moment_muB": 0.76, "guest_bader_charge_e": 0.17, "sheet_bonds_opened": ["B–B from 1.69 to 2.50 Å", "N–N from 1.45 to 2.50 Å"], "sheet_bonds_made": ["B–N from 2.47 to 1.44 Å", "B–N from 2.64 to 1.44 Å"], "largest_move_of_a_sheet_atom_A": 1.05, "cell_moment_muB": {"r²SCAN+rVV10": 1.0, "HSE06+rVV10": 1.0, "rev-vdW-DF2": 1.0, "RPBE": 1.0}, "highest_filled_and_lowest_empty_level_from_the_upper_vacuum_eV": {"r²SCAN+rVV10": [-2.25, -1.42], "HSE06+rVV10": [-2.35, -1.54]}}, "top_of_the_path": {"height_A": -0.02, "nearest_neighbours_A": {"B": [2.32, 2.48, 2.52, 2.69], "N": [2.33, 2.52, 2.61, 2.73, 2.8]}, "guest_hirshfeld_moment_muB": 0.09, "guest_bader_charge_e": 0.76, "sheet_bonds_opened": ["N–N from 1.45 to 3.47 Å", "B–N from 1.47 to 4.41 Å"], "sheet_bonds_made": ["B–N from 2.64 to 1.52 Å"], "largest_move_of_a_sheet_atom_A": 3.04, "cell_moment_muB": {"r²SCAN+rVV10": 1.0, "HSE06+rVV10": 1.0, "rev-vdW-DF2": 1.0, "RPBE": 1.0}, "highest_filled_and_lowest_empty_level_from_the_upper_vacuum_eV": {"r²SCAN+rVV10": [-4.5, -2.34], "HSE06+rVV10": [-4.97, -2.14]}, "energy_of_bending_the_sheet_alone_eV": 5.75}, "path": {"about": "From above to below, in r²SCAN+rVV10. Energies count from the landing from above, and the images' include the smearing's entropy.", "steps": [{"minimum_eV": 0.0, "height_A": 3.25, "nearest_neighbours_A": {"N": [3.54, 3.55, 3.56], "B": [3.56, 3.57, 3.57]}}, {"hop": "not climbed, as it looked far lower than the highest"}, {"minimum_eV": 7.04, "height_A": 2.82, "nearest_neighbours_A": {"N": [2.92, 2.97], "B": [3.08]}}, {"hop": "not climbed, as it looked far lower than the highest"}, {"minimum_eV": 0.0, "height_A": 3.26, "nearest_neighbours_A": {"N": [3.53, 3.54, 3.59], "B": [3.54, 3.58, 3.6]}}, {"hop": "climbed", "top_eV": 11.08, "images_height_A": [3.26, 3.05, 2.51, 1.93, -0.02, -2.43, -2.41, -3.09, -3.26], "images_eV": [0.0, 0.24, 4.39, 8.54, 11.08, 7.48, 1.84, 0.08, 0.0], "images_cell_moment_muB": [1.0, 1.0, 1.0, 1.0, 1.0, 1.0, 1.0, 1.0, 1.0]}, {"minimum_eV": 0.0, "height_A": -3.26, "nearest_neighbours_A": {"N": [3.55, 3.55, 3.56], "B": [3.57, 3.58, 3.58]}}], "crosses_this_far_from_the_axis_A": 1.7, "higher_paths_tops_eV": [11.96]}, "structures": {"about": "Cartesian positions in Å, from r²SCAN+rVV10, of the guest and of 24 of the sheet's atoms about its way.", "cell": [[14.996, 0.0, 0.0], [-7.498, 12.987, 0.0], [0.0, 0.0, 14.0]], "empty": ["B -0.38 -0.44 -0.41", "N 0.29 0.62 0.12", "B -1.72 2.45 0.18", "N -0.36 1.90 0.38", "N -1.79 3.93 0.28", "B 0.43 -1.92 -0.59", "N 1.75 -2.51 -0.36", "B 1.76 0.66 0.34", "N 2.94 -0.26 0.14", "B 0.75 2.72 0.72", "N 1.98 1.99 0.79", "B -0.60 4.75 0.47", "N 0.67 4.13 0.76", "B 2.96 -1.73 -0.09", "N -4.33 -0.40 -0.32", "B -4.41 -1.85 -0.41", "N -3.21 -2.63 -0.62", "B -3.01 0.27 -0.32", "N -1.82 -0.55 -0.58", "B -4.26 2.45 -0.03", "N -2.97 1.72 -0.06", "B -0.67 -4.13 -0.63", "B -1.95 -1.98 -0.74", "N -0.71 -2.74 -0.86"], "landing_from_above": ["K -0.63 -1.07 3.24", "B -0.62 0.36 -0.01", "N 0.62 -0.36 0.00", "B -1.88 2.53 0.00", "N -0.62 1.80 -0.01", "N -1.87 3.97 0.00", "B 0.63 -1.81 -0.02", "N 1.87 -2.53 -0.02", "B 1.88 0.36 0.00", "N 3.12 -0.36 0.00", "B 0.63 2.53 0.00", "N 1.87 1.80 0.00", "B -0.62 4.69 0.00", "N 0.62 3.97 0.00", "B 3.13 -1.80 -0.01", "N -4.37 -0.36 0.00", "B -4.38 -1.80 -0.01", "N -3.12 -2.53 -0.02", "B -3.13 0.36 0.00", "N -1.87 -0.36 0.00", "B -4.38 2.53 0.00", "N -3.12 1.80 0.00", "B -0.62 -3.97 0.00", "B -1.88 -1.81 -0.02", "N -0.62 -2.52 0.00"], "landing_from_below": ["K -1.88 1.07 -3.25", "B -0.62 0.36 0.01", "N 0.63 -0.36 0.01", "B -1.87 2.53 0.01", "N -0.63 1.80 0.00", "N -1.87 3.97 0.01", "B 0.63 -1.81 0.00", "N 1.87 -2.53 0.00", "B 1.88 0.36 0.00", "N 3.12 -0.36 0.00", "B 0.63 2.53 0.00", "N 1.87 1.80 0.00", "B -0.62 4.69 0.01", "N 0.63 3.97 0.00", "B 3.12 -1.80 0.00", "N -4.37 -0.36 0.01", "B -4.37 -1.81 0.01", "N -3.12 -2.53 0.01", "B -3.13 0.36 0.01", "N -1.87 -0.36 0.00", "B -4.38 2.53 0.00", "N -3.12 1.80 0.00", "B -0.62 -3.97 0.00", "B -1.87 -1.81 0.00", "N -0.62 -2.53 0.00"], "top_of_the_path": ["K -1.70 0.22 0.29", "B -0.27 -0.71 2.09", "N 0.77 -0.51 1.20", "B -1.82 2.60 -0.95", "N -0.60 1.92 -0.85", "N -1.89 4.05 -0.69", "B 0.69 -1.93 0.63", "N 1.90 -2.53 0.18", "B 1.86 0.38 0.60", "N 3.11 -0.34 0.38", "B 0.53 2.53 -0.30", "N 1.76 1.78 0.23", "B -0.64 4.73 -0.42", "N 0.60 4.01 -0.22", "B 3.14 -1.78 0.22", "N -4.36 -0.32 -0.36", "B -4.31 -1.73 0.14", "N -3.09 -2.46 0.61", "B -3.46 0.47 -1.19", "N -1.46 -1.20 2.36", "B -4.41 2.59 -0.67", "N -3.20 1.88 -1.05", "B -0.61 -4.00 0.19", "B -1.78 -2.10 1.26", "N -0.57 -2.62 0.60"]}, "run_times": ["relaxation with r²SCAN+rVV10 in our DFT code (2 atoms): 4 s on 8 vCPUs (AMD EPYC).", "starting structures, relaxed by the learned potential PET-MAD-S 1.6 (72 atoms): 128 s on 4 vCPUs (AMD EPYC).", "r²SCAN+rVV10 relaxations in our DFT code, with searches for lower electronic states, 17 runs (72 to 73 atoms): 30 to 432 s each on 16 vCPUs (AMD EPYC, Intel Xeon).", "a search for resting places and paths, by the learned potential PET-MAD-S 1.6 (73 atoms): 1,849 s on 8 vCPUs (AMD EPYC).", "r²SCAN+rVV10 climbing elastic band in our DFT code, with a search for lower electronic states at its top, 2 runs (73 atoms): 608 to 1,583 s each on 16 vCPUs (AMD EPYC, Intel Xeon).", "single points in our DFT code, with searches for lower electronic states, by r²SCAN+rVV10, rev-vdW-DF2, RPBE, 5 runs (1 to 73 atoms): 46 to 106 s each on 16 vCPUs (AMD EPYC).", "HSE06+rVV10 single point in our DFT code, started from r²SCAN+rVV10's, with searches for lower electronic states, 3 runs (73 atoms): 18 to 21 s each on one H100.", "single points in our DFT code, with searches for lower electronic states, by r²SCAN+rVV10 (72 atoms): 67 s on 16 vCPUs (AMD EPYC).", "HSE06+rVV10 single point in our DFT code, started from r²SCAN+rVV10's, with searches for lower electronic states, 2 runs (1 to 72 atoms): 12 to 19 s each on one H200.", "r²SCAN+rVV10 relaxation of the solid metal in our DFT code (1 atoms): 16 s on 8 vCPUs (AMD EPYC)."]}